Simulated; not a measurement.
{"formula": "Ag2Zn2Al3", "space_group": "C2/m", "property": "orbital make-up of the electronic states", "method": {"name": "r²SCAN, with Löwdin's projections of the states", "program": "our DFT code", "known_error": "In our tests on 61 crystals, our DFT code and VASP agreed within 0.05 eV on a centre and 1 point on a share nine times in ten, but another choice of orbitals often changes a share by 10 to 60% of itself, and typically moves a centre by 0.1 eV, or by 0.3 for an early metal's d and 0.7 for a metal's p."}, "notes": ["Our DFT code projects the states on free atoms' orbitals, made orthogonal by Löwdin's method, and our own script averages over energy, so counts and shares are approximate.", "A shell's centre is the mean energy of the middle 80% of its filled states, over all its element's atoms, and its marks are the means around their 10% and 90% points. Its count includes its share of the bonds, so a formally empty shell has one too.", "In our tests against measurement (in arXiv:1505.05245 and arXiv:2007.11150), r²SCAN put the d states of Zn and Cd 1.6 to 3.2 eV too high.", "Energies are from the Fermi level, and states are counted down to −12 eV, or −17 for Zn 3d and Al 3p. A shell may have gaps between its marks, so its centre is a mean and needn't be a level. Weight in a distant band can pull a mark far out, and the centre too.", "Densities of states are of both spins, and are converged to about 5%, except beside narrow peaks and in dips. Those at the Fermi level are averaged over about 0.1 eV, so beside a steep edge they take in its tail."], "caution": "Some of these results are doubtful; see the notes after them.", "values": {"filled_shells": {"Ag 4d": {"electrons_per_atom": 9.8, "centre_eV": -5.58, "lower_mark_eV": -6.7, "upper_mark_eV": -4.3}, "Zn 3d": {"electrons_per_atom": 10.0, "centre_eV": -7.99, "lower_mark_eV": -8.3, "upper_mark_eV": -7.4}, "Al 3p": {"electrons_per_atom": 2.6, "centre_eV": -4.0, "lower_mark_eV": -8.3, "upper_mark_eV": -0.8}}, "states_at_the_fermi_level_per_eV_per_atom": 0.26, "mean_states_per_eV_per_atom_in_ranges_from_the_fermi_level": {"−1.5 to 0 eV": 0.3, "−0.3 to 0 eV": 0.28, "0 to 0.3 eV": 0.25, "0 to 1.5 eV": 0.3}, "shares_at_the_fermi_level_percent": {"Al 3p": 44, "Ag 4d": 5, "Zn 3d": 1, "the rest": 50}, "states_at_the_fermi_level_per_eV_per_atom_of_its_element": {"Ag 4d": 0.048, "Zn 3d": 0.009, "Al 3p": 0.27}}, "structure": {"cell": {"a": 13.517, "b": 2.961, "c": 6.386, "beta": 116.83}, "sites": [["Ag", "4i", 0.1457, 0, 0.4724], ["Zn", "4i", 0.4403, 0, 0.2693], ["Al", "2a", 0, 0, 0], ["Al", "4i", 0.2175, 0, 0.1353]], "relaxed_in": "r²SCAN", "starting_structure": "a calculated one from the Alexandria database"}, "ground_state": {"method": "r²SCAN", "program": "our DFT code", "energy_above_hull_meV_per_atom": 64, "magnetic_order": "none"}, "notes_on_the_results": {"notes": ["Within 1.5 eV of the Fermi level the density of states, per eV and atom and averaged over about 0.1 eV, is highest (0.36) at +1.25 eV. Within 1.5 eV of the Fermi level it is lowest (0.24) at +0.25 eV.", "The rest of the states lies in shells that aren't named, such as most elements' outer s, or in no orbital, as between the atoms. At the Fermi level it is so large that the named shells are a poor description. Most metals' empty p shells aren't projected on, so their neighbours' counts and shares take in part of that weight."]}, "run_times": {"this_property": ["Our DFT code, r²SCAN single point with density of states (7 atoms, 864 k-points, 6,348-point k-mesh for the density of states): 46 s on 16 vCPUs (AMD EPYC)."]}}